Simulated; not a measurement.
{"formula": "BaNiNpO6", "space_group": "C2", "property": "effective masses", "method": {"name": "r²SCAN+U without spin–orbit coupling or phonons, as the bare bands' conductivity masses, averaged over each edge's carriers at 300 K", "program": "The DFT code and BoltzTraP2 26.3.1"}, "notes": ["A carrier's mass is the harmonic mean over directions.", "The distance to the next band is the least at one k-point, among the states within 0.1 eV of the edge.", "The masses are averaged over magnetic domains.", "The moments are held in their order, which a real crystal may have lost at 300 K. Another order, even of nearly the same energy, can halve or double a heavy mass.", "Values are capped at 50 mₑ. A heavier mass is only rough, and the interpolation's noise can make it far too light.", "These masses can depend strongly on the U, and with the same U two codes differed by a quarter in one of our tests. Real carriers in such a crystal may hop as small polarons, which are left out.", "In reality an actinide's 5f bands are much changed by spin–orbit coupling and by correlation, which are left out, so the figures for any edge that is made of them are only a rough guide.", "The remaining notes are on the crystal's structure and ground state.", "In our tests on oxides, the gap in r²SCAN with a U missed measured ones by 0.5 eV on average, and was about as often too wide as too narrow.", "With spin–orbit coupling a gap in r²SCAN+U is usually too narrow, so it needn't be nearer the real one than the gap without.", "r²SCAN+U can choose the wrong magnetic order, or give one to a crystal that really has none."], "caution": "Some of these results are doubtful; see the notes after them.", "values": {"electron_mass_mₑ": 37, "electron_masses_by_direction_mₑ": {"at 7° from the normal to the ab plane": 30, "along b": 34, "at 7° from a": "over 50"}, "electron_density_of_states_mass_mₑ": 16, "effective_density_of_conduction_states_at_300_K_per_cm3": 1.6e+21, "distance_to_the_next_conduction_band_of_its_spin_eV": 0.03, "hole_mass_mₑ": 8.9, "hole_masses_by_direction_mₑ": {"at 20° from a": 4.0, "along b": 21, "at 20° from the normal to the ab plane": 24}, "hole_density_of_states_mass_mₑ": 10, "effective_density_of_valence_states_at_300_K_per_cm3": 8.1e+20, "distance_to_the_next_valence_band_of_its_spin_eV": 0.07}, "structure": {"cell": {"a": 5.401, "b": 8.893, "c": 5.847, "beta": 92.12}, "sites": [["Ba", "2a", 0, 0, 0], ["Ni", "2b", 0, 0.6817, 0.5], ["Np", "2b", 0, 0.346, 0.5], ["O", "4c", 0.1222, 0.5229, 0.6893], ["O", "4c", 0.1778, 0.206, 0.7046], ["O", "4c", 0.1782, 0.8246, 0.6785]], "relaxed_in": "r²SCAN+U (U = 2.4 eV on Ni)", "starting_structure": "a calculated one from the Alexandria database"}, "ground_state": {"method": "r²SCAN+U", "program": "dft", "energy_above_hull_meV_per_atom": 134, "magnetic_order": "antiferromagnetic"}, "notes_on_the_results": {"notes": ["Electrons: 30.3 mₑ at 7° from the normal to the ab plane, 34.0 along b and 55 at 7° from a, with a harmonic mean of 37.2. Their density-of-states mass, with all bands and valleys, is 16.3 mₑ. At the edge's own wavevector, the next band of its spin lies 0.06 eV higher. Among the states within 0.1 eV of the edge, that vertical distance falls to about 0.03 eV.", "The gap of these bands, 1.08 eV, is well under HSE06's, 2.47, but HSE06 can overstate the gaps of such compounds, so either may be the nearer.", "The magnetic cell is twice as large as the crystal's primitive cell. That folds the bands, so the next band can be the same one, brought from another wavevector."], "on_the_method": {"known_error": "We have no test on magnets or on bands as narrow as its electrons' and holes', whose masses depend strongly on the functional and the U, and whose real carriers often hop as small polarons."}}, "run_times": {"this_property": ["r²SCAN+U single point with band energies, 6 runs (18 atoms, 162 k-points, spin-polarised): from 58 s (bands at 1 k-point) to 2.9 min (bands at 320 k-points) on 16 vCPUs (AMD EPYC), summing to 12 min.", "BoltzTraP2, band interpolation and Boltzmann transport (18 atoms, 18 bands, 454 irreducible k-points): 9 s on 4 vCPUs (AMD EPYC).", "Together these used 3.1 vCPU-hours."]}}